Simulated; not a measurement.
{"formula": "KAu3SeS", "space_group": "P3m1", "property": "Mössbauer parameters", "of": {"nucleus": "197Au"}, "method": {"name": "r²SCAN+rVV10", "program": "dft", "known_error": "Those of linear gold(I) were 11 to 38% too small, and those of square-planar gold(III) up to 1.9 mm/s off, most of all where the measured one is near zero."}, "notes": ["Spin–orbit coupling is left out, which can move the gradients at and beside Au. In our tests it moved some heavy elements' by next to nothing, and Bi's in Bi₂Se₃ by over half.", "The remaining notes are on the crystal's structure and ground state.", "The gap in r²SCAN+rVV10 is typically 20 to 30% too narrow, by our tests.", "With spin–orbit coupling a gap in r²SCAN+rVV10 is usually too narrow, so it needn't be nearer the real one than the gap without."], "values": {"sites": {"Au": {"isomer_shift_mm_per_s": null, "quadrupole_splitting_mm_per_s": -4.06, "Vzz_1e21_V_per_m2": -38.2, "asymmetry": 0.14, "Vzz_axis": "along its bonds to S and Se"}}}, "structure": {"cell": {"a": 5.944, "c": 5.127}, "sites": [["K", "1a", 0, 0, 0], ["Au", "3d", 0.5003, 0.4997, 0.4863], ["Se", "1b", "1/3", "2/3", 0.8313], ["S", "1c", "2/3", "1/3", 0.1722]], "relaxed_in": "r²SCAN+rVV10", "starting_structure": "a calculated one from the Open Quantum Materials Database"}, "ground_state": {"method": "r²SCAN+rVV10", "program": "dft", "energy_above_hull_meV_per_atom": 42, "magnetic_order": "none"}, "notes_on_the_results": {"notes": ["The parameters are for atoms at rest. Velocities are for the γ ray of 77.3 keV. The splitting has the sign of eQVzz, for the ground level's tabulated quadrupole moment Q of +547 mb (Stone, IAEA, INDC(NDS)-0833, 2021).", "At Au the isomer shift comes out as +1.20 mm/s.", "By Löwdin's projections in the DFT code, Au's d orbitals hold 9.72 electrons, and dxy + dx²−y² − (dxz + dyz)/2 − dz² is +0.20, with z along the axis of Vzz. These counts move charge from anions to cations, so they compare only between sites with like neighbours, and to about 0.03 electron. A positive imbalance makes Vzz more positive, but uneven p orbitals, which aren't counted, often outweigh it.", "The isomer shift is against a source in Pt, from the density at the nucleus by a straight line that is fitted to the measured shifts of 12 sites. It misses those by nearly a fifth of their range, so the shift isn't given as a value."]}, "run_times": {"this_property": ["r²SCAN+rVV10 single point with electric field gradients (6 atoms, 384 k-points): 26 s on 4 vCPUs (Intel Xeon).", "r²SCAN+rVV10 single point (6 atoms, 384 k-points): 27 s on 4 vCPUs (Intel Xeon).", "Together these used 3.5 vCPU-minutes."]}}